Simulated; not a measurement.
{"formula": "Ti2CuZn5", "space_group": "I4/mmm", "property": "a calculation that gave no result", "of": {"calculation": "the spins' linear response", "settings": {"transition": "Curie", "functional": "r2SCAN"}}, "method": {"name": "the spins' linear response, for the crystal as relaxed in r²SCAN", "program": "dft"}, "notes": ["The remaining notes are on the crystal's structure and ground state.", "r²SCAN can give a metal moments that are too large, or that the real one lacks, and can choose the wrong order."], "caution": "The crystal's structure or ground state is in some doubt; see the notes after the results.", "structure": {"cell": {"a": 3.975, "c": 14.394}, "sites": [["Ti", "4e", 0, 0, 0.2489], ["Cu", "2a", 0, 0, 0], ["Zn", "2b", 0, 0, 0.5], ["Zn", "8g", 0, 0.5, 0.1151]], "relaxed_in": "r²SCAN", "starting_structure": "a calculated one from the Alexandria database"}, "ground_state": {"method": "r²SCAN", "program": "dft", "energy_above_hull_meV_per_atom": 51, "magnetic_order": "ferromagnetic", "kind_of_order_is_decided_in_this_method": false}, "notes_on_the_results": {"notes": ["The calculation in r²SCAN gave no ordering temperature. The response couldn't be completed, as happens where a moment dies on the finer mesh or the state is unstable, so there are no values.", "The remaining notes are on the crystal's structure and ground state.", "The magnetic order is undecided, since the lowest states are too close to rank with confidence."]}, "run_times": {"this_calculation": ["r²SCAN single point (8 atoms, 147 k-points, spin-polarised, light settings): 10 s on 4 vCPUs (AMD EPYC).", "r²SCAN single point with exchange couplings, stopped by an error (8 atoms, 1,125 k-points, spin-polarised): 45 s on 16 vCPUs (Intel Xeon).", "Together these used 13 vCPU-minutes."]}}